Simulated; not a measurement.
{"formula": "Y2Te3", "space_group": "C2/c", "property": "band gap", "method": {"name": "HSE06, without phonons or spin–orbit coupling, but for the values that name the coupling", "program": "dft", "known_error": "In our tests on 150 semiconductors to which it gave 1 to 4 eV, HSE06 missed the measured gap by 0.3 eV on average, and was up to about 1 eV too narrow in ionic ones."}, "notes": ["The change that spin–orbit coupling makes to the gap is from HSE06 made self-consistent with it.", "In our tests on 16 gaps under 4 eV, HSE06 with the coupling was 0.2 eV narrower than measured on average, and it can be 1 eV narrower in an ionic crystal.", "Coordinates of k are in the reciprocal axes of the conventional cell."], "caution": "The crystal's structure or ground state is in some doubt; see the notes after the results.", "values": {"band_gap_eV": 1.14, "gap_type": "indirect", "valence_top_at": "Γ", "conduction_bottom_at": "zone-boundary point k = (0, 1, 0)", "least_direct_gap_eV": 1.34, "least_direct_gap_at": "zone-boundary point k = (0, 1, 0)", "band_gap_with_spin_orbit_eV": 0.83, "least_direct_gap_with_spin_orbit_eV": 1.3}, "structure": {"cell": {"a": 7.557, "b": 12.983, "c": 7.489, "beta": 109.49}, "sites": [["Y", "4e", 0, 0.2482, 0.25], ["Y", "4e", 0, 0.5853, 0.25], ["Te", "4c", 0.25, 0.25, 0], ["Te", "8f", 0.2464, 0.4162, 0.4998]], "relaxed_in": "r²SCAN+rVV10", "starting_structure": "a calculated one from the Alexandria database"}, "ground_state": {"method": "r²SCAN+rVV10", "program": "dft", "energy_above_hull_meV_per_atom": 31, "band_gap_eV": 0.85, "band_gap_with_spin_orbit_eV": 0.57, "magnetic_order": "none"}, "notes_on_the_results": {"notes": ["The remaining notes are on the crystal's structure and ground state.", "The crystal lies 31 meV per atom above another structure of this formula, one from the Materials Project in space group Fddd."]}, "run_times": {"this_property": ["HSE06 single point with band energies, 2 runs (10 atoms): 13 s (18 k-points, bands at 1 k-point) and 46 s (48 k-points, bands at 4 k-points) on 16 vCPUs (Intel Xeon).", "HSE06+SOC single point with band energies (10 atoms, 18 k-points, bands at 1 k-point): 87 s on 32 vCPUs (Intel Xeon).", "Together these used 62 vCPU-minutes."]}}